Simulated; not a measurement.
{"formula": "Sc3IrO6", "space_group": "R-3", "property": "band gap", "method": {"name": "HSE06, without phonons or spin–orbit coupling, but for the values that name the coupling", "program": "dft", "known_error": "We have no test on such crystals, and in our tests on nine compounds of Pd, Pt or Ir without moments, none an oxide, fluoride or chloride, HSE06 missed the measured gap by 0.3 eV on average, either way."}, "notes": ["If this gap lies between the filled and the empty d levels of Ir, excitations within that shell can absorb light far below it.", "The change that spin–orbit coupling makes to the gap is from HSE06 made self-consistent with it.", "Coordinates of k are in the reciprocal axes of the conventional cell."], "values": {"band_gap_eV": 3.87, "gap_type": "direct", "valence_top_at": "zone-boundary point k = (0.5, 0.5, 0)", "conduction_bottom_at": "zone-boundary point k = (0.5, 0.5, 0)", "least_direct_gap_eV": 3.87, "band_gap_with_spin_orbit_eV": 3.69, "gap_type_with_spin_orbit": "indirect, but nearly direct", "least_direct_gap_with_spin_orbit_eV": 3.71}, "structure": {"cell": {"a": 8.851, "c": 10.367}, "sites": [["Sc", "18f", 0.0425, 0.2665, 0.2057], ["Ir", "3a", 0, 0, 0], ["Ir", "3b", 0, 0, 0.5], ["O", "18f", 0.0212, 0.2148, 0.4011], ["O", "18f", 0.0275, 0.1861, 0.8694]], "relaxed_in": "r²SCAN", "starting_structure": "a calculated one from the Alexandria database"}, "ground_state": {"method": "r²SCAN", "program": "dft", "energy_above_hull_meV_per_atom": 74, "band_gap_eV": 2.51, "band_gap_with_spin_orbit_eV": 2.35, "magnetic_order": "none"}, "run_times": {"this_property": ["HSE06 single point with band energies, 2 runs (20 atoms): 17 s (3×3×3 k-mesh, bands at 1 k-point) and 33 s (54 k-points, bands at 2 k-points) on 16 vCPUs (AMD EPYC).", "HSE06+SOC single point with band energies (20 atoms, 3×3×3 k-mesh, bands at 1 k-point): 81 s on 32 vCPUs (AMD EPYC).", "Together these used 57 vCPU-minutes."]}}